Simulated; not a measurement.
{"formula": "La2Au4Ge3Sb", "space_group": "P-4m2", "property": "Mössbauer parameters", "of": {"nucleus": "197Au"}, "method": {"name": "r²SCAN", "program": "dft", "known_error": "Those of linear gold(I) were 11 to 38% too small, and those of square-planar gold(III) up to 1.9 mm/s off, most of all where the measured one is near zero."}, "notes": ["Spin–orbit coupling is left out, which can move the gradients at and beside Au and Sb. In our tests it moved some heavy elements' by next to nothing, and Bi's in Bi₂Se₃ by over half.", "The line was fitted to shifts from −1.47 to +2.45 mm/s, so one outside that range may be further off."], "values": {"sites": {"Au1": {"isomer_shift_mm_per_s": null, "quadrupole_splitting_mm_per_s": -1.46, "Vzz_1e21_V_per_m2": -13.8, "asymmetry": 0, "Vzz_axis": "along c"}, "Au2": {"isomer_shift_mm_per_s": null, "quadrupole_splitting_mm_per_s": -1.45, "Vzz_1e21_V_per_m2": -13.7, "asymmetry": 0, "Vzz_axis": "along c"}, "Au3": {"isomer_shift_mm_per_s": null, "quadrupole_splitting_mm_per_s": -1.22, "Vzz_1e21_V_per_m2": -11.5, "asymmetry": 0.03, "Vzz_axis": "along c (towards a neighbouring Ge)"}}}, "structure": {"cell": {"a": 4.494, "c": 10.965}, "sites": [["La", "2g", 0, 0.5, 0.2305], ["Au", "1a", 0, 0, 0], ["Au", "1b", 0.5, 0.5, 0], ["Au", "2g", 0, 0.5, 0.6476], ["Ge", "1c", 0.5, 0.5, 0.5], ["Ge", "2g", 0, 0.5, 0.8741], ["Sb", "1d", 0, 0, 0.5]], "relaxed_in": "r²SCAN", "starting_structure": "a calculated one from the Alexandria database"}, "ground_state": {"method": "r²SCAN", "program": "dft", "energy_above_hull_meV_per_atom": 54, "magnetic_order": "none"}, "notes_on_the_results": {"notes": ["The parameters are for atoms at rest. Velocities are for the γ ray of 77.3 keV. The splitting has the sign of eQVzz, for the ground level's tabulated quadrupole moment Q of +547 mb (Stone, IAEA, INDC(NDS)-0833, 2021). A site's number counts its element's sites in the structure's order.", "At Au1 the isomer shift comes out as +2.27 mm/s.", "At Au2 the isomer shift comes out as +2.28 mm/s.", "At Au3 the isomer shift comes out as +3.22 mm/s.", "By Löwdin's projections in the DFT code, Au1's d orbitals hold 9.59 electrons, and dxy + dx²−y² − (dxz + dyz)/2 − dz² is +0.03, with z along the axis of Vzz; Au2's d orbitals hold 9.59 electrons, and dxy + dx²−y² − (dxz + dyz)/2 − dz² is +0.03, with z along the axis of Vzz; Au3's d orbitals hold 9.58 electrons, and dxy + dx²−y² − (dxz + dyz)/2 − dz² is +0.03, with z along the axis of Vzz. These counts move charge from anions to cations, so they compare only between sites with like neighbours, and to about 0.03 electron. A positive imbalance makes Vzz more positive, but uneven p orbitals, which aren't counted, often outweigh it.", "The isomer shift is against a source in Pt, from the density at the nucleus by a straight line that is fitted to the measured shifts of 12 sites. It misses those by nearly a fifth of their range, so the shift isn't given as a value."]}, "run_times": {"this_property": ["r²SCAN single point with electric field gradients (10 atoms, 1,690 k-points): 2.4 min on 4 vCPUs (Intel Xeon).", "r²SCAN single point with electric field gradients on a coarser k-mesh as a check (10 atoms, 784 k-points): 2.0 min on 4 vCPUs (Intel Xeon).", "r²SCAN single point (10 atoms, 384 k-points): 46 s on 4 vCPUs (AMD EPYC).", "Together these used 21 vCPU-minutes."]}}